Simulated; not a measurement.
{"series": "added X (3.3 per nm², or 1/4 for each (1×1) cell of the unreconstructed face), on bare Pd(100)", "what_changes": "the halogen X", "about": "These values are gathered from the members' own records, and the series may have further members that aren't given here. A pair of members is compared in the methods that have both. The methods disagree on it if two put it in opposite orders, each by more than any stated margin, and it's otherwise too close to tell if one is within that margin. Signs are counted likewise. A percentage is null where the mean size is within the margin. Agreement between methods doesn't show that they're right.", "quantities": [{"quantity": "the mean energy of 1/2 X₂(g) → X(surface), in eV", "methods_and_checks": ["r²SCAN+rVV10, on the lowest structures that a search on learned potentials and DFT's relaxations found. A mean or a change counts from the starting surface. RPBE and rev-vdW-DF2 are single points on the r²SCAN+rVV10 structures and lattice, and of those only rev-vdW-DF2 has dispersion. The cell keeps the untreated lattice, so a modified layer can be strained. Energies have no zero-point, thermal or spin–orbit terms, and none is a barrier. Against measurements, r²SCAN+rVV10 overbound atoms on metals by a mean 12% of their bonds (28% for halogens), where RPBE erred by 5%, and its shifts of levels were off by 38%. Both missed our marks."], "members": [{"member": "F", "note": "The added atoms lie on the surface, and break none of its back bonds. Its own record lists a doubt.", "r²SCAN+rVV10": -2.67, "RPBE": -2.07, "rev-vdW-DF2": -2.38}, {"member": "Cl", "note": "The added atoms lie on the surface, and break none of its back bonds. Its own record lists a doubt.", "r²SCAN+rVV10": -2.4, "RPBE": -1.51, "rev-vdW-DF2": -2.06}, {"member": "Br", "note": "The added atoms lie on the surface, and break none of its back bonds. Its own record lists a doubt.", "r²SCAN+rVV10": -2.49, "RPBE": -1.58, "rev-vdW-DF2": -2.18}], "agreement": {"margin": 0.03, "all methods": {"on_each_member's_sign": {"agree": 3, "disagree": 0}, "on_each_pair's_order": {"agree": 3, "disagree": 0}}, "RPBE against r²SCAN+rVV10": {"on_each_member's_sign": {"agree": 3, "disagree": 0}, "on_each_pair's_order": {"agree": 3, "disagree": 0}, "mean_difference": 0.8, "mean_absolute_difference_as_percent_of_the_mean_size": 31.7, "mean_absolute_difference_in_changes_between_members_as_percent_of_their_mean_size": 114.8}, "rev-vdW-DF2 against r²SCAN+rVV10": {"on_each_member's_sign": {"agree": 3, "disagree": 0}, "on_each_pair's_order": {"agree": 3, "disagree": 0}, "mean_difference": 0.313, "mean_absolute_difference_as_percent_of_the_mean_size": 12.4, "mean_absolute_difference_in_changes_between_members_as_percent_of_their_mean_size": 18.5}}}, {"quantity": "the change of the work function, in eV", "methods_and_checks": ["r²SCAN+rVV10, on the lowest structures that a search on learned potentials and DFT's relaxations found. A mean or a change counts from the starting surface. RPBE and rev-vdW-DF2 are single points on the r²SCAN+rVV10 structures and lattice, and of those only rev-vdW-DF2 has dispersion. The cell keeps the untreated lattice, so a modified layer can be strained. Energies have no zero-point, thermal or spin–orbit terms, and none is a barrier. Against measurements, r²SCAN+rVV10 overbound atoms on metals by a mean 12% of their bonds (28% for halogens), where RPBE erred by 5%, and its shifts of levels were off by 38%. Both missed our marks."], "members": [{"member": "F", "note": "Its own record lists a doubt.", "r²SCAN+rVV10": 1.05, "RPBE": 0.97, "rev-vdW-DF2": 0.93}, {"member": "Cl", "note": "Its own record lists a doubt.", "r²SCAN+rVV10": 0.19, "RPBE": 0.13, "rev-vdW-DF2": 0.03}, {"member": "Br", "note": "Its own record lists a doubt.", "r²SCAN+rVV10": -0.06, "RPBE": -0.13, "rev-vdW-DF2": -0.26}], "agreement": {"margin": 0.03, "all methods": {"on_each_member's_sign": {"agree": 2, "disagree": 0, "too_close_to_tell": 1}, "on_each_pair's_order": {"agree": 3, "disagree": 0}}, "RPBE against r²SCAN+rVV10": {"on_each_member's_sign": {"agree": 3, "disagree": 0}, "on_each_pair's_order": {"agree": 3, "disagree": 0}, "mean_difference": -0.07, "mean_absolute_difference_as_percent_of_the_mean_size": 16.2, "mean_absolute_difference_in_changes_between_members_as_percent_of_their_mean_size": 1.8}, "rev-vdW-DF2 against r²SCAN+rVV10": {"on_each_member's_sign": {"agree": 2, "disagree": 0, "too_close_to_tell": 1}, "on_each_pair's_order": {"agree": 3, "disagree": 0}, "mean_difference": -0.16, "mean_absolute_difference_as_percent_of_the_mean_size": 36.9, "mean_absolute_difference_in_changes_between_members_as_percent_of_their_mean_size": 7.2}}}, {"quantity": "the energy to take off Pd(g), in eV", "methods_and_checks": ["r²SCAN+rVV10. Each value is one local removal from the lowest structure that a search found, with ligands from within 5 Å. What stays behind was only relaxed, so a value is an upper bound, and can jump by several eV between members with the atom that was within reach and how well its hole heals. All the methods share those structures, so their agreement doesn't make such a jump a trend in etching. None has been checked against a measurement. RPBE and rev-vdW-DF2 are single points on the r²SCAN+rVV10 structures and lattice, and of those only rev-vdW-DF2 has dispersion. The cell keeps the untreated lattice, so a modified layer can be strained. Energies have no zero-point, thermal or spin–orbit terms, and none is a barrier."], "members": [{"member": "F", "note": "Bonds cut: 8 Pd–Pd and 1 Pd–F. Its own record lists a doubt.", "r²SCAN+rVV10": 4.83, "RPBE": 3.36, "rev-vdW-DF2": 4.45}, {"member": "Cl", "note": "Bonds cut: 8 Pd–Pd and 1 Pd–Cl. Its own record lists a doubt.", "r²SCAN+rVV10": 4.96, "RPBE": 3.37, "rev-vdW-DF2": 4.53}, {"member": "Br", "note": "Bonds cut: 8 Pd–Pd and 1 Pd–Br. Its own record lists a doubt.", "r²SCAN+rVV10": 5.05, "RPBE": 3.47, "rev-vdW-DF2": 4.62}], "agreement": {"margin": 0.03, "all methods": {"on_each_member's_sign": {"agree": 3, "disagree": 0}, "on_each_pair's_order": {"agree": 2, "disagree": 0, "too_close_to_tell": 1}}, "RPBE against r²SCAN+rVV10": {"on_each_member's_sign": {"agree": 3, "disagree": 0}, "on_each_pair's_order": {"agree": 2, "disagree": 0, "too_close_to_tell": 1}, "mean_difference": -1.55, "mean_absolute_difference_as_percent_of_the_mean_size": 31.3, "mean_absolute_difference_in_changes_between_members_as_percent_of_their_mean_size": 54.5}, "rev-vdW-DF2 against r²SCAN+rVV10": {"on_each_member's_sign": {"agree": 3, "disagree": 0}, "on_each_pair's_order": {"agree": 3, "disagree": 0}, "mean_difference": -0.413, "mean_absolute_difference_as_percent_of_the_mean_size": 8.4, "mean_absolute_difference_in_changes_between_members_as_percent_of_their_mean_size": 22.7}}}, {"quantity": "the energy to take off PdX₂(g), in eV", "methods_and_checks": ["r²SCAN+rVV10. Each value is one local removal from the lowest structure that a search found, with ligands from within 5 Å. What stays behind was only relaxed, so a value is an upper bound, and can jump by several eV between members with the atom that was within reach and how well its hole heals. All the methods share those structures, so their agreement doesn't make such a jump a trend in etching. None has been checked against a measurement. RPBE and rev-vdW-DF2 are single points on the r²SCAN+rVV10 structures and lattice, and of those only rev-vdW-DF2 has dispersion. The cell keeps the untreated lattice, so a modified layer can be strained. Energies have no zero-point, thermal or spin–orbit terms, and none is a barrier."], "members": [{"member": "F", "note": "Bonds cut: 8 Pd–Pd and 4 Pd–F. It had none of its 2 ligands, and took 2 from other atoms. Its own record lists a doubt.", "r²SCAN+rVV10": 4.81, "RPBE": 2.86, "rev-vdW-DF2": 4.29}, {"member": "Cl", "note": "Bonds cut: 8 Pd–Pd and 7 Pd–Cl. It had 1 of its 2 ligands, and took 1 from other atoms. Its own record lists a doubt.", "r²SCAN+rVV10": 6.37, "RPBE": 3.78, "rev-vdW-DF2": 5.68}, {"member": "Br", "note": "Bonds cut: 8 Pd–Pd and 7 Pd–Br. It had 1 of its 2 ligands, and took 1 from other atoms. Its own record lists a doubt.", "r²SCAN+rVV10": 6.81, "RPBE": 4.19, "rev-vdW-DF2": 6.18}], "agreement": {"margin": 0.03, "all methods": {"on_each_member's_sign": {"agree": 3, "disagree": 0}, "on_each_pair's_order": {"agree": 3, "disagree": 0}}, "RPBE against r²SCAN+rVV10": {"on_each_member's_sign": {"agree": 3, "disagree": 0}, "on_each_pair's_order": {"agree": 3, "disagree": 0}, "mean_difference": -2.39, "mean_absolute_difference_as_percent_of_the_mean_size": 39.8, "mean_absolute_difference_in_changes_between_members_as_percent_of_their_mean_size": 33.5}, "rev-vdW-DF2 against r²SCAN+rVV10": {"on_each_member's_sign": {"agree": 3, "disagree": 0}, "on_each_pair's_order": {"agree": 3, "disagree": 0}, "mean_difference": -0.613, "mean_absolute_difference_as_percent_of_the_mean_size": 10.2, "mean_absolute_difference_in_changes_between_members_as_percent_of_their_mean_size": 8.5}}}]}